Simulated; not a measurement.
{"formula": "Rb6Si2O7", "space_group": "P2_1/c", "property": "relaxed structure and formation energy", "method": {"name": "r²SCAN", "program": "dft", "known_error": "On oxides and halides in our tests, it missed measured formation enthalpies by 0.07 eV per atom and volumes by 1% on average. Its competing phases and elements may have used any of our builds. Put on one zero, their energies agreed within 0.13 meV per atom in nine of ten, but about one magnetic run in fifty ended in another state."}, "notes": ["A learned potential took the relaxation's first steps, and DFT finished it. No distortion of lower symmetry was looked for, except any that an order of spins or orbitals brings, so the crystal may be unstable against one.", "The hull is built from a list of measured and predicted phases of these elements, in the same method. Most of those were relaxed by a learned potential and then loosely by DFT, which in a few left the potential's cell as it was.", "A label such as Rb1 counts that element's sites, in the structure's order.", "The formation energy is relative to bcc Rb, diamond Si and O₂ molecules.", "Our list of phases has no other structure of this formula, so none was compared.", "The gap in r²SCAN is typically 20 to 30% too narrow, by our tests."], "structure": {"cell": {"a": 6.755, "b": 9.21, "c": 11.32, "beta": 125.57}, "sites": [["Rb", "4e", 0.1089, 0.2226, 0.2239], ["Rb", "4e", 0.293, 0.5257, 0.0458], ["Rb", "4e", 0.4801, 0.1477, 0.0915], ["Si", "4e", 0.1666, 0.6316, 0.6234], ["O", "2a", 0, 0, 0], ["O", "4e", 0.0039, 0.2234, 0.4346], ["O", "4e", 0.2296, 0.5779, 0.7789], ["O", "4e", 0.4116, 0.6555, 0.6288]], "relaxed_in": "r²SCAN", "before_relaxation": {"source": "a measured one from the Crystallography Open Database", "space_group": "P2_1/c", "cell": {"a": 6.686, "b": 9.114, "c": 11.211, "beta": 125.52}, "sites": [["Rb", "4e", 0.111, 0.2244, 0.2237], ["Rb", "4e", 0.2937, 0.5245, 0.0461], ["Rb", "4e", 0.4878, 0.1469, 0.0935], ["Si", "4e", 0.1661, 0.6315, 0.6241], ["O", "2a", 0, 0, 0], ["O", "4e", 0.0022, 0.2206, 0.4323], ["O", "4e", 0.2301, 0.5763, 0.7799], ["O", "4e", 0.4149, 0.6568, 0.6307]]}}, "values": {"formation_energy_eV_per_atom": -2.319, "energy_above_hull_meV_per_atom": 0, "cohesive_energy_eV_per_atom": 4.57, "band_gap_eV": 3.89, "gap_is_direct": true, "least_direct_gap_eV": 3.89, "density_g_per_cm3": 3.95, "volume_Å3_per_atom": 19.1, "magnetic_order": "none", "dimensions_of_bonding": 3, "is_polar": false, "nearest_neighbours_Å": {"Si–O": 1.63, "Rb–O": 2.79}, "neighbours": {"Rb1": "6 O at 2.85 to 3.00 Å [1 more O at 3.51 Å]", "Rb2": "6 O (5 at 2.79 to 3.04 and 1 at 3.43 Å)", "Rb3": "7 O at 2.88 to 3.48 Å and 3 Si (1 at 3.36, 1 at 3.48 and 1 at 3.56 Å) [1 more O at 3.98 Å]", "Si": "4 O (2 at 1.63, 1 at 1.64 and 1 at 1.69 Å) [SiO₄ tetrahedron, angles 106 to 112°]", "O1": "2 Si at 1.69 Å (180° apart) and 4 Rb (2 at 3.00 and 2 at 3.09 Å)", "O2": "1 Si at 1.63 Å and 6 Rb (5 at 2.79 to 2.96 and 1 at 3.48 Å)", "O3": "1 Si at 1.63 Å and 5 Rb at 2.79 to 3.01 Å", "O4": "1 Si at 1.64 Å and 7 Rb at 2.87 to 3.51 Å"}, "shortest_distances_of_other_pairs_Å": {"Rb–Si": 3.33, "Si–Si": 3.38, "Rb–Rb": 3.49}, "lowest_mixture_of_other_formulas": [{"formula": "Rb4SiO4", "space_group": "P2_1/c", "share_of_atoms": 0.6, "formation_energy_eV_per_atom": -2.149, "structure_is_from": "the Materials Project"}, {"formula": "Rb2SiO3", "space_group": "P2_1/c", "share_of_atoms": 0.4, "formation_energy_eV_per_atom": -2.498, "structure_is_from": "the Materials Project"}], "energy_above_that_mixture_meV_per_atom": -31}, "measured": ["Measured at an unlisted temperature: a = 6.686 Å, b = 9.114 Å, c = 11.211 Å and β = 125.52° (Zeitschrift für Naturforschung B 56, 423, 2001; COD 7222609). The relaxed volume is 3.0% larger. In the measured cell, the relaxed fractional coordinates put every atom within 0.05 Å of its measured place.", "Measured: volume 18.53 Å³/atom (diffraction)."], "notes_on_the_results": {"notes": ["Through its 4 O, Si shares a corner with 1 Si (Si–O–Si 180°). That count leaves out Rb.", "The relaxed crystal is itself among the listed phases, one from the Materials Project, and the Materials Project or the COD lists a sample in its space group.", "No moments survive from a start with parallel spins.", "The band gap is direct, at Γ."]}, "run_times": {"relaxation_and_ground_state": ["The learned potential PET-MAD, first guess at the structure, which DFT may not use (30 atoms): 26 s on 4 vCPUs (AMD EPYC).", "r²SCAN single point, 2 runs (30 atoms): 13 s (16 k-points, spin-polarised) and 15 s (72 k-points) on 16 vCPUs (AMD EPYC).", "r²SCAN relaxation (30 atoms, 16 k-points, 5 steps): 11 s on 16 vCPUs (AMD EPYC).", "r²SCAN single point with band energies (30 atoms, 16 k-points, bands at 50 k-points): 18 s on 16 vCPUs (AMD EPYC).", "r²SCAN single point with band energies (30 atoms, 16 k-points, bands at 5 k-points): 25 s on 4 vCPUs (AMD EPYC).", "Together these used 19 vCPU-minutes."]}}